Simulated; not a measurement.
{"formula": "Fe5Ni7", "space_group": "C2/m", "property": "plasma frequency and Fermi velocity", "method": {"name": "r²SCAN", "program": "The DFT code and BoltzTraP2 26.3.1", "known_error": "In our tests on 28 metals, its plasma frequencies missed the measured ones by 13% in the median and were mostly too high, most of all in the magnets Fe and FeSn, at 1.7 and 2.6 times the measured."}, "notes": ["BoltzTraP2 interpolated the bands from 9825 irreducible k-points. The sums over the Fermi surface are at 300 K, without spin–orbit coupling. The plasma frequency is Drude's, unscreened. All electrons are taken to have one mean free path λ, which isn't calculated. Correlations that make electrons heavier are left out.", "These are the figures of the magnetic order that is given, and can change much with that order.", "The remaining notes are on the crystal's structure and ground state.", "r²SCAN puts the magnetic metals Cr, Fe and Co too low in energy beside many of their compounds, so one that has been made can seem unstable, most of all where that element is among its competing phases.", "r²SCAN can give a metal moments that are too large, or that the real one lacks, and can choose the wrong order."], "values": {"plasma_frequency_eV": 5.95, "rms_fermi_velocity_1e5_m_per_s": 4.93, "resistivity_times_mean_free_path_1e-16_ohm_m2": 9.54, "lowest_plasma_frequency_eV": 5.44, "highest_plasma_frequency_eV": 6.69, "resistivity_times_mean_free_path_along_best_axis_1e-16_ohm_m2": 6.2, "resistivity_times_mean_free_path_along_worst_axis_1e-16_ohm_m2": 13.3, "spin_polarisation_of_current_percent": 78}, "structure": {"cell": {"a": 12.715, "b": 2.553, "c": 9.204, "beta": 116.79}, "sites": [["Fe", "2a", 0, 0, 0], ["Fe", "4i", 0.1625, 0, 0.4882], ["Fe", "4i", 0.2948, 0, 0.2462], ["Ni", "2d", 0, 0.5, 0.5], ["Ni", "4i", 0.0376, 0, 0.749], ["Ni", "4i", 0.3348, 0, 0.0029], ["Ni", "4i", 0.3691, 0, 0.7543]], "relaxed_in": "r²SCAN", "starting_structure": "a calculated one from the Alexandria database"}, "ground_state": {"method": "r²SCAN", "program": "dft", "energy_above_hull_meV_per_atom": 60, "magnetic_order": "ferromagnetic"}, "notes_on_the_results": {"notes": ["The plasma frequency is 6.69 eV along b, 5.64 along a and 5.44 normal to the ab plane, with a root mean square of 5.95.", "The resistivity times λ is 6.20 × 10⁻¹⁶ Ω m² along b, 12.8 at 6° from a and 13.3 at 6° from the normal to the ab plane, with a harmonic mean of 9.54.", "The mean plasma frequency is 5.62 eV for the majority spin and 1.97 eV for the minority spin, which add in squares. In these sums the two spins have 0.14 and 0.48 states per eV and atom, with root-mean-square velocities of 9.76 and 1.85 × 10⁵ m/s. With one relaxation time, the current's spin polarisation is 78%, in favour of the majority spin.", "The remaining notes are on the crystal's structure and ground state.", "Another structure of this formula, one from Alexandria in space group C2/m too but with its atoms arranged differently, lies 14 meV per atom below the crystal."]}, "run_times": {"this_property": ["r²SCAN single point with band energies, 59 runs (12 atoms, 735 k-points, spin-polarised): from 37 s (bands at 301 k-points) to 62 s (bands at 291 k-points) on 16 vCPUs (AMD EPYC), summing to 47 min.", "BoltzTraP2, band interpolation and Boltzmann transport, 3 runs (12 atoms): from 54 s (24 bands, 163 irreducible k-points) to 75 s (25 bands, 1,202 irreducible k-points) on 4 vCPUs (AMD EPYC), summing to 3.2 min.", "BoltzTraP2, band interpolation and Boltzmann transport, 2 runs (12 atoms, 25 bands): 99 s (3,494 irreducible k-points) and 9.9 min (9,825 irreducible k-points) on 32 vCPUs (AMD EPYC).", "Together these used 19 vCPU-hours."]}}